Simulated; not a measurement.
{"formula": "Ni2NbSn", "space_group": "Fm-3m", "property": "relaxed structure and ground state", "method": {"name": "r²SCAN+D4", "program": "dft", "in_general": "The crystal is relaxed with density functional theory in a plane-wave PAW code, using r²SCAN+D4, with spin. That is r²SCAN, a meta-GGA functional, with the D4 correction for dispersion forces. DFT starts from a learned potential's guess (PET-MAD or PET-OMat) where that lies near the starting structure, and from the starting structure too where the guess goes far. A few collinear magnetic orders are tried wherever a moment survives, and the relaxation keeps the starting symmetry unless such an order lowers it. All this is at 0 K, for perfectly ordered crystals, without zero-point energy, spin–orbit coupling or a Hubbard U. D4 adds an attraction between pairs of atoms, whose strength goes by their elements, their numbers of neighbours and their estimated charges, and a term for triples. For many elements the pairs' strength can change abruptly with the number of neighbours, which put steps of up to 40 meV per atom in the energies of their measured crystals as we scaled the cells. Such steps turned up with Be, Na, Mg, K, Ca, Cr, Mn, Fe, Co, Ni, Rb, Sr, Tc, Ru, Pd, In, Sn, Cs, Ba, Eu, Re, Os, Tl and Pb, though seldom with some of them. Smaller ones, of up to about 7 meV per atom, also turned up with some of the other elements, most often Mo and W.", "caveats": ["Grey tin, the reference for Sn, really lies about 0.02 eV per atom below white tin, the metal (Mehl et al., arXiv:2010.07168), and r²SCAN makes that 0.13. So a metal's formation energy can be about 0.1 eV too high for each Sn atom, as our fit to measured intermetallics also finds, with a wide scatter. That changes its energy above competing phases only as far as elemental Sn is one of those competing phases."]}, "notes": ["Grey tin, the reference for Sn, really lies about 0.02 eV per atom below white tin, the metal (Mehl et al., arXiv:2010.07168), and r²SCAN makes that 0.13. So a metal's formation energy can be about 0.1 eV too high for each Sn atom, as our fit to measured intermetallics also finds, with a wide scatter. That changes its energy above competing phases only as far as elemental Sn is one of those competing phases.", "The dispersion term of r²SCAN+D4 can change abruptly with an atom's number of neighbours. As we scaled measured crystals' cells, this put steps of up to 12 meV per atom in the energies of some with Ni, and of up to 7 meV per atom in the energies of some with Sn. We didn't check this crystal or its elements' references for such a step. One could make its cell and energy wrong."], "structure": {"cell": {"a": 6.134}, "sites": [["Ni", "8c", 0.25, 0.25, 0.25], ["Nb", "4a", 0, 0, 0], ["Sn", "4b", 0.5, 0.5, 0.5]], "relaxed_in": "r²SCAN+D4", "starting_structure": "a measured one from the Crystallography Open Database", "before_relaxation": {"space_group": "Fm-3m", "cell": {"a": 6.179}, "sites": [["Ni", "8c", 0.25, 0.25, 0.25], ["Nb", "4a", 0, 0, 0], ["Sn", "4b", 0.5, 0.5, 0.5]]}}, "values": {"volume_Å3_per_atom": 14.42, "density_g_per_cm3": 9.47, "formation_energy_eV_per_atom": -0.213, "band_gap_eV": 0.0, "magnetic_order": "none"}, "measured": ["Measured at an unlisted temperature: a = 6.179 Å (Wernick et al., Materials Letters 2, 90, 1983; COD 1539316). The relaxed volume is 2.2% smaller."], "notes_on_the_results": {"notes": ["Relaxed Ni₂NbSn: space group Fm-3m, 4 atoms in the primitive cell, 14.42 Å³ per atom, 9.47 g/cm³", "Neighbours: Ni has 4 Nb at 2.66 Å, 4 Sn at 2.66 Å and 6 Ni at 3.07 Å. Nb has 8 Ni at 2.66 Å and 6 Sn at 3.07 Å. Sn has 8 Ni at 2.66 Å and 6 Nb at 3.07 Å.", "Formation energy: −0.213 eV per atom, from ferromagnetic fcc Ni (space group Fm-3m), bcc Nb (space group Im-3m) and grey Sn (space group Fd-3m).", "Magnetism: no moments. No lower state came from starting with parallel or opposed spins.", "Band gap (r²SCAN+D4): none, so it is a metal. The density of states at the Fermi level, averaged over about 0.1 eV, is 0.51 per eV per atom."]}, "run_times": {"this_calculation": ["r²SCAN+D4 single point, 7 runs: from 4 s (4 atoms, 8×8×8 k-mesh, light settings) to 11 s (8 atoms, 256 k-points, spin-polarised, light settings) on 4 vCPUs (Intel Xeon), summing to 47 s.", "r²SCAN+D4 relaxation, 2 runs (4 atoms): 9 s (9×9×9 k-mesh, 5 steps) and 11 s (15×15×15 k-mesh, 4 steps) on 4 vCPUs (Intel Xeon).", "r²SCAN+D4 single point with band energies (4 atoms, 9×9×9 k-mesh, bands at 132 k-points): 8 s on 4 vCPUs (Intel Xeon).", "Together these used 5.0 vCPU-minutes."]}}